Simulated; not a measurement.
{"title": "P₂(g) → P₂*, on InAs(111)B-2×2", "sort": "adsorption of a growth species", "process": "epitaxy on InAs from the vapour, or its doping, pretreatment or contamination", "equation": "P₂(g) → P₂*", "surface": "InAs(111)B-2×2: one As trimer and one rest atom in each 2×2 unit. It is clean. In the equation, * marks a group on the surface.", "molecules": ["diphosphorus"], "series": [{"series": "adsorption of a growth species, as the reaction changes (crystal: InAs; face: (111)B-2×2; cover: none)", "what_changes": "the reaction", "here": "P₂(g) → P₂*"}, {"series": "adsorption of a growth species, as the crystal changes (reaction: P₂(g) → P₂*; face: (111)B-2×2; cover: none)", "what_changes": "the crystal", "here": "InAs"}, {"series": "adsorption of a growth species, as the face changes (reaction: P₂(g) → P₂*; crystal: InAs; cover: none)", "what_changes": "the face", "here": "(111)B-2×2"}], "method": {"slab": "The slab has 6 atomic layers, and was built at the bulk's r²SCAN+rVV10 lattice constants. Its lowest two layers are held, as is the underside's ending of H on three dangling bonds in four and AsH₃ on the fourth. The top's reconstruction and cover were chosen, and weren't tested against others. For this record DFT relaxed all but the 45 held atoms of the slab's 102 (In₃₆As₄₈H₁₈), in a periodic cell of 14.90 by 14.90 Å at 60° (1.92 nm²) that is 27.5 Å high.", "dft": "Plane-wave PAW DFT in our DFT code, with a cutoff of 510 eV (around which the plane waves fade out), a 2×2 mesh of k-points shifted from Γ by 0.5 and 0.5 of a step, Gaussian smearing of 0.02 eV and a dipole correction. Each gas is one molecule in a box, at the same cutoff. Structures were converged on r²SCAN+rVV10's own forces, to 0.03 eV/Å unless a doubt says otherwise, by our optimiser, in which a learned potential only chooses the next point. Each energy is then a single point with a search for lower electronic states, magnetic ones included. The values in HSE06-D3(BJ), rev-vdW-DF2, RPBE and ωB97M-V are such single points on r²SCAN+rVV10's structures, and not those methods' own minima or saddles. RPBE has no dispersion term, so can put a state that dispersion binds, as it does a large adsorbed molecule, far too high.", "search": "Where a state's sites or forms were searched, that was done with the potential PET-MAD (PET-MAD-S 1.6, learned from r²SCAN without spin), with D3(BJ) added. DFT relaxed the lowest few, and its lowest is given, passing over any that were seen to have split or swapped atoms. A lower form may exist. The potential also began with the molecule inside the surface's bonds, and from the forms that like molecules took on like faces."}, "known_errors": ["This sort of step hasn't been checked against measurements. Where 17 of our saddles' energies from the gas were set against experiments, mostly for small molecules on silicon and metals, r²SCAN+rVV10 was off by 0.38 eV on average (70% of their mean size), and too low in 16. On the same structures the error was 0.30 eV (55%) in rev-vdW-DF2, 0.28 eV (51%) in RPBE.", "On our structures, mostly of non-metals, VASP's single points repeated 133 of r²SCAN+rVV10's barriers to 0.008 eV on average (1% of their mean size), and 159 reaction energies to 0.012 eV (1%). A finer k-mesh moved such values by under 0.01 eV on average (under 1%), and by 0.17 eV at most.", "Energies are electronic ones, extrapolated to no smearing, with no zero-point, thermal or entropy terms and no spin–orbit coupling. They hold for this slab and coverage, and the slab's size wasn't varied for this case."], "doubts": ["Some of these results are doubtful; see the notes after them."], "values": [{"quantity": "adsorption energy", "definition": "The energy with the molecule in the lowest place that was found, less that of the surface and the molecule apart, so it's negative where it binds. No path from the gas was calculated.", "eV": {"r²SCAN+rVV10": -1.43, "HSE06-D3(BJ)": -1.74, "rev-vdW-DF2": -1.24, "RPBE": -0.74, "ωB97M-V": -1.15}, "agreement": "The slab's 4 methods with dispersion agree on the sign, and span 0.59 eV, or 41% of r²SCAN+rVV10's value. RPBE, without dispersion, has the same sign as r²SCAN+rVV10."}], "states": {"about": "All of these are r²SCAN+rVV10's, unless a key names another method. An atom's number is its place in the cell, and a bonded neighbour is any atom within about 1.3 times the sum of the covalent radii, which at a saddle can be a mere contact. Bader's charges are left out where their basins were doubtful, and on a slab with covalent bonds between like atoms, where their signs can mislead. Löwdin's are on another scale, and are too positive by the electrons that their orbitals miss, as their mean shows. A slab's gap and edges are those of the whole thin slab at its k-points, surface states and underside included, so they aren't the material's own. Those points omit Γ, so they can overstate even the slab's gap, and serve only to compare states. Where a molecule has no bound empty level, its LUMO is a state of its box. The dipole is the whole cell's, and is positive where its positive end is on top.", "each": [{"state": "the surface", "formula": "In₃₆As₄₈H₁₈", "forms_relaxed_by_dft": 1, "loewdin_charges_e": {"mean of all atoms": 0.03}, "gap_eV": {"r²SCAN+rVV10": 1.38, "HSE06-D3(BJ)": 1.68}, "band_edges_from_the_vacuum_eV": {"r²SCAN+rVV10": {"highest_filled": -5.44, "lowest_empty": -4.07}, "HSE06-D3(BJ)": {"highest_filled": -5.61, "lowest_empty": -3.92}}, "dipole_e_Å": -1.61}, {"state": "P₂ in the gas", "formula": "P₂", "bonded_neighbours_Å": {"P1": "P2 1.89", "P2": "P1 1.89"}, "loewdin_charges_e": {"P1": 0.09, "P2": 0.09, "mean of all atoms": 0.09}, "homo_lumo_gap_eV": {"r²SCAN+rVV10": 4.07, "HSE06-D3(BJ)": 4.73}}, {"state": "P₂ on the surface", "formula": "In₃₆As₄₈P₂H₁₈", "forms_relaxed_by_dft": 9, "bonded_neighbours_Å": {"P103": "P104 2.18, As98 2.30, As6 2.31", "P104": "P103 2.18, As97 2.38, As98 2.44"}, "loewdin_charges_e": {"P103": 0.07, "P104": 0.04, "mean of all atoms": 0.03}, "gap_eV": {"r²SCAN+rVV10": 1.39, "HSE06-D3(BJ)": 1.71}, "band_edges_from_the_vacuum_eV": {"r²SCAN+rVV10": {"highest_filled": -5.52, "lowest_empty": -4.13}, "HSE06-D3(BJ)": {"highest_filled": -5.69, "lowest_empty": -3.98}}, "dipole_e_Å": -1.7, "positions_Å": "As6 12.39 4.30 16.80; As97 8.65 3.06 19.23; As98 10.84 5.49 20.26; P103 12.37 4.23 19.11; P104 10.85 3.06 20.13"}]}, "notes_on_the_results": {"doubts": ["With the molecule on it, the slab's own As6–As98 and As97–As98 parted, so the adsorption energy includes that opening."]}, "run_times": ["relaxations with the learned potential PET-MAD and D3(BJ), 3 runs (104 atoms): 39 to 404 s each on 8 vCPUs (AMD EPYC, Intel Xeon).", "r²SCAN+rVV10 relaxation in our DFT code, with the learned potential PET-MAD choosing the steps, 10 runs (102 to 104 atoms): 177 to 846 s each on 16 vCPUs (AMD EPYC, Intel Xeon).", "r²SCAN+rVV10 single point in our DFT code, with a search for lower electronic states, 10 runs (102 to 104 atoms): 232 to 973 s each on 16 vCPUs (AMD EPYC, AMD EPYC 9755, Intel Xeon, Intel Xeon 6975P-C, Intel Xeon Platinum 8488C).", "rev-vdW-DF2 single point in our DFT code, with a search for lower electronic states, 2 runs (102 to 104 atoms): 138 to 186 s each on 16 vCPUs (AMD EPYC, Intel Xeon).", "RPBE single point in our DFT code, with a search for lower electronic states, 2 runs (102 to 104 atoms): 159 to 258 s each on 16 vCPUs (Intel Xeon).", "HSE06-D3(BJ) single point in our DFT code, with a search for lower electronic states, 2 runs (102 to 104 atoms): 37 to 39 s each on one H100.", "ωB97M-V single point in our DFT code, with a search for lower electronic states, 2 runs (102 to 104 atoms): 134 to 145 s each on one H100.", "r²SCAN+rVV10 relaxation of a molecule in our DFT code, with the learned potential PET-MAD choosing the steps (2 atoms): 28 s on 8 vCPUs (AMD EPYC).", "r²SCAN+rVV10 single point of a molecule in our DFT code, with a search for lower electronic states (2 atoms): 30 s on 8 vCPUs (AMD EPYC).", "rev-vdW-DF2 single point of a molecule in our DFT code, with a search for lower electronic states (2 atoms): 19 s on 8 vCPUs (AMD EPYC).", "RPBE single point of a molecule in our DFT code, with a search for lower electronic states (2 atoms): 9 s on 8 vCPUs (AMD EPYC).", "HSE06-D3(BJ) single point of a molecule in our DFT code, with a search for lower electronic states (2 atoms): 15 s on 8 vCPUs (AMD EPYC).", "ωB97M-V single point of a molecule in our DFT code, with a search for lower electronic states (2 atoms): 36 s on 8 vCPUs (AMD EPYC)."]}